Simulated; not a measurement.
{"formula": "NiCo2Se4", "space_group": "C2/m", "property": "surface energy and work function", "of": {"face": "(2 0 -1)", "termination": "Se, with Co at 0.29 Å beneath it as cut"}, "method": {"name": "r²SCAN on a slab", "program": "dft", "known_error": "In our r²SCAN tests on four faces of Fe and Ni, work functions were 0.25 to 1.0 eV too low, and Fe's mean surface energy matched measurement; other magnets' are untested."}, "notes": ["Those differ slightly, which adds to the error of any difference between the runs, and can by itself fail a check.", "The slab was started in the crystal's magnetic order, and no other was tried at the face.", "The surface stress is rough: in our test on one face of a metal, it went from 0.8 to 1.9 N/m with the mesh and the thickness.", "The moments are sizes, for each element's outermost atoms, however deep those lie. Each is within a sphere whose radius is about 0.4 of its atom's shortest bond, so a change in that bond at the face changes the value by that alone.", "The cut breaks 9.1 Co–Se (2.42 Å) bonds per nm², for the two new faces together.", "The slab is bare and stoichiometric. A learned potential (PET-OMat) chose its cut and starting positions, from which r²SCAN relaxed it. A reconstruction may have been missed, and no other thickness was tried.", "The remaining notes are on the crystal's structure and ground state.", "A real form can lie above another if it is made at high pressure or temperature. DFT can also misrank two forms, as r²SCAN puts rutile above anatase, and hcp Co above bcc.", "Without a U, r²SCAN can turn an insulating sulfide or selenide with moments into a metal, as r²SCAN did GaV₄S₈ in our tests, though most such metals had no gap in HSE06 either.", "r²SCAN can give a metal moments that are too large, or that the real one lacks, and can choose the wrong order."], "caution": "Some of these results are doubtful; see the notes after them.", "values": {"surface_energy_J_per_m2": 0.35, "work_function_eV": 5.25, "tensile_surface_stress_averaged_over_directions_N_per_m": 1.3, "outer_atoms_move_out_from_slab_middle_A": {"Se": -0.01}, "moment_within_spheres_of_topmost_atoms_μB": {"Ni": 0.9}, "their_moment_within_spheres_in_the_crystal_μB": {"Ni": 0.93}}, "structure": {"cell": {"a": 12.304, "b": 3.555, "c": 6.125, "beta": 119.36}, "sites": [["Ni", "2a", 0, 0, 0], ["Co", "4i", 0.2584, 0, 0.2725], ["Se", "4i", 0.1307, 0, 0.4616], ["Se", "4i", 0.364, 0, 0.0274]], "relaxed_in": "r²SCAN", "starting_structure": "a calculated one from the Materials Project", "slab": {"atoms": 28, "thickness_A": 10.6, "surface_cell": {"a": 3.56, "b": 12.4, "gamma": 90.0}}}, "ground_state": {"method": "r²SCAN", "program": "dft", "energy_above_hull_meV_per_atom": 53, "magnetic_order": "antiferromagnetic"}, "notes_on_the_results": {"notes": ["The atoms of so soft a crystal can stay where the learned potential left them, with forces under the limit, so the outer atoms' moves are unsure.", "The remaining notes are on the crystal's structure and ground state.", "The crystal lies 53 meV per atom above another structure of this formula, one built by analogy with a form of NiCo₂S₄, in space group Fd-3m."]}, "run_times": {"this_property": ["The learned potential PET-OMat, first guess at the structure, which DFT may not use (14 atoms): 10 s on 4 vCPUs (AMD EPYC).", "The learned potential PET-OMat, screening and relaxations of candidate slabs, 3 runs (at most 96 atoms): from 34 s (1 face) to 4.3 min (16 faces) on 16 vCPUs, summing to 7.5 min.", "r²SCAN relaxation in a fixed cell, 2 runs (28 atoms, 33 k-points, spin-polarised, cell with vacuum): 90 s (7 steps) and 2.9 min (6 steps) on 16 vCPUs (AMD EPYC).", "r²SCAN single point, 6 runs (spin-polarised): from 78 s (14 atoms, 1,040 k-points) to 2.8 min (28 atoms, 80 k-points, cell with vacuum) on 16 vCPUs (AMD EPYC), summing to 12 min.", "r²SCAN relaxation in a fixed cell (28 atoms, 33 k-points, spin-polarised, cell with vacuum, 14 steps): 33 min on 16 vCPUs (AMD EPYC).", "Together these used 15 vCPU-hours.", "These runs were for 3 cuts of its faces together."]}}